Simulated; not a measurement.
{"formula": "Cs6BaF8", "space_group": "Fm-3m", "property": "band gap", "method": {"name": "HSE06, without phonons or spin–orbit coupling, but for the values that name the coupling", "program": "dft"}, "structure": {"cell": {"a": 12.011}, "sites": [["Cs", "24d", 0, 0.25, 0.25], ["Ba", "4a", 0, 0, 0], ["F", "8c", 0.25, 0.25, 0.25], ["F", "24e", 0.2144, 0, 0]], "relaxed_in": "r²SCAN", "starting_structure": "a calculated one from the Alexandria database"}, "values": {"band_gap_eV": 7.05, "gap_type": "direct", "valence_top_at": "Γ", "conduction_bottom_at": "Γ", "least_direct_gap_eV": 7.05, "band_gap_with_spin_orbit_eV": 7.02}, "ground_state": {"method": "r²SCAN", "program": "dft", "energy_above_hull_meV_per_atom": 34, "band_gap_eV": 5.97, "magnetic_order": "none"}, "notes_on_the_results": {"notes": ["The gap with spin–orbit coupling is HSE06's, less the 0.03 eV that the coupling takes from the gap in r²SCAN on this structure."], "on_the_method": {"known_error": "In our tests on 19 halides to which it gave over 6 eV, HSE06 was 2 eV narrower than the measured gap on average."}}, "run_times": {"this_property": ["HSE06 single point with band energies (15 atoms, 16 k-points, bands at 2 k-points): 17 s on 16 vCPUs (Intel Xeon).", "r²SCAN+SOC single point with band energies (15 atoms, 3×3×3 k-mesh, with a search for the band edges over many further k-points): 18 s on 16 vCPUs (Intel Xeon).", "Together these used 9.3 vCPU-minutes.", "Of these, the runs added for a study of the band edges with spin–orbit coupling (methods run: r²SCAN+SOC) used 4.8 vCPU-minutes.", "A calculation may also rest on runs that weren't added for it."]}}